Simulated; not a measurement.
{"series": "Ions by the loss of I from SiF2IX, in the gas", "what_changes": "the ligand X", "about": "These values are gathered from the members' own records, and the series may have further members that aren't given here. A pair of members is compared in the methods that have both. The methods disagree on it if two put it in opposite orders, each by more than any stated margin, and it's otherwise too close to tell if one is within that margin. Signs are counted likewise. A percentage is null where the mean size is within the margin. Agreement between methods doesn't show that they're right.", "quantities": [{"quantity": "the threshold at 0 K of dissociative attachment, with the electron on what is lost, in eV", "methods_and_checks": ["A threshold is the least energy that an electron has to bring for the parts at rest, with no barrier or resonance calculated, and a negative one means that the step gives out energy. Single points in PySCF, in a triple-zeta basis with diffuse functions (quadruple zeta for CCSD(T)), on ωB97X-D3(BJ) structures, with a shared spin–orbit shift and, unless the value is vertical, zero-point energy. A member may never have been made. Each ion has the lowest form that any start reached. Other isomers weren't searched for, and may lie lower. Thresholds of attachment aren't checked against measurements."], "members": [{"member": "e⁻ + SiHF2I → SiHF2 + I⁻ (X = H)", "ωB97M-V": 0.41, "PBE0-D3(BJ)": 0.34, "r²SCAN-D4": 0.27, "B2GP-PLYP-D3(BJ)": 0.4, "CCSD(T)": 0.38}, {"member": "e⁻ + SiF2ClI → SiF2Cl + I⁻ (X = Cl)", "ωB97M-V": 0.36, "PBE0-D3(BJ)": 0.28, "r²SCAN-D4": 0.19, "B2GP-PLYP-D3(BJ)": 0.35, "CCSD(T)": 0.33}, {"member": "e⁻ + SiF2BrI → SiF2Br + I⁻ (X = Br)", "ωB97M-V": 0.3, "PBE0-D3(BJ)": 0.23, "r²SCAN-D4": 0.14, "B2GP-PLYP-D3(BJ)": 0.3, "CCSD(T)": 0.28}], "agreement": {"margin": 0.05, "all methods": {"on_each_member's_sign": {"agree": 3, "disagree": 0}, "on_each_pair's_order": {"agree": 1, "disagree": 0, "too_close_to_tell": 2}}, "PBE0-D3(BJ) against ωB97M-V": {"on_each_member's_sign": {"agree": 3, "disagree": 0}, "on_each_pair's_order": {"agree": 1, "disagree": 0, "too_close_to_tell": 2}, "mean_difference": -0.0733, "mean_absolute_difference_as_percent_of_the_mean_size": 20.6, "mean_absolute_difference_in_changes_between_members_as_percent_of_their_mean_size": 9.1}, "r²SCAN-D4 against ωB97M-V": {"on_each_member's_sign": {"agree": 3, "disagree": 0}, "on_each_pair's_order": {"agree": 1, "disagree": 0, "too_close_to_tell": 2}, "mean_difference": -0.157, "mean_absolute_difference_as_percent_of_the_mean_size": 43.9, "mean_absolute_difference_in_changes_between_members_as_percent_of_their_mean_size": 27.3}, "B2GP-PLYP-D3(BJ) against ωB97M-V": {"on_each_member's_sign": {"agree": 3, "disagree": 0}, "on_each_pair's_order": {"agree": 1, "disagree": 0, "too_close_to_tell": 2}, "mean_difference": -0.00667, "mean_absolute_difference_as_percent_of_the_mean_size": 1.9, "mean_absolute_difference_in_changes_between_members_as_percent_of_their_mean_size": 9.1}, "CCSD(T) against ωB97M-V": {"on_each_member's_sign": {"agree": 3, "disagree": 0}, "on_each_pair's_order": {"agree": 1, "disagree": 0, "too_close_to_tell": 2}, "mean_difference": -0.0267, "mean_absolute_difference_as_percent_of_the_mean_size": 7.5, "mean_absolute_difference_in_changes_between_members_as_percent_of_their_mean_size": 9.1}}}, {"quantity": "the threshold at 0 K of dissociative ionisation, in eV", "methods_and_checks": ["A threshold is the least energy that an electron has to bring for the parts at rest, with no barrier or resonance calculated, and a negative one means that the step gives out energy. Single points in PySCF, in a triple-zeta basis with diffuse functions (quadruple zeta for CCSD(T)), on ωB97X-D3(BJ) structures, with a shared spin–orbit shift and, unless the value is vertical, zero-point energy. A member may never have been made. Each ion has the lowest form that any start reached. Other isomers weren't searched for, and may lie lower. The check that follows covers only the members that are marked as within it. On 16 measured thresholds of dissociative ionisation (of halomethanes, three hydrides and three carbonyls), ωB97M-V is off by a mean of 0.25 eV (2.1%), which passes the limit of 3% that was set beforehand, as do its trends."], "members": [{"member": "e⁻ + SiHF2I → SiHF2⁺ + I + 2 e⁻ (X = H)", "ωB97M-V": 11.6, "PBE0-D3(BJ)": 11.82, "r²SCAN-D4": 11.82, "B2GP-PLYP-D3(BJ)": 11.67, "CCSD(T)": 11.67}, {"member": "e⁻ + SiF2ClI → SiF2Cl⁺ + I + 2 e⁻ (X = Cl)", "ωB97M-V": 11.73, "PBE0-D3(BJ)": 11.92, "r²SCAN-D4": 11.89, "B2GP-PLYP-D3(BJ)": 11.8, "CCSD(T)": 11.79}, {"member": "e⁻ + SiF2BrI → SiF2Br⁺ + I + 2 e⁻ (X = Br)", "ωB97M-V": 11.53, "PBE0-D3(BJ)": 11.7, "r²SCAN-D4": 11.67, "B2GP-PLYP-D3(BJ)": 11.58, "CCSD(T)": 11.57}], "agreement": {"margin": 0.05, "all methods": {"on_each_member's_sign": {"agree": 3, "disagree": 0}, "on_each_pair's_order": {"agree": 3, "disagree": 0}}, "PBE0-D3(BJ) against ωB97M-V": {"on_each_member's_sign": {"agree": 3, "disagree": 0}, "on_each_pair's_order": {"agree": 3, "disagree": 0}, "mean_difference": 0.193, "mean_absolute_difference_as_percent_of_the_mean_size": 1.7, "mean_absolute_difference_in_changes_between_members_as_percent_of_their_mean_size": 25.0}, "r²SCAN-D4 against ωB97M-V": {"on_each_member's_sign": {"agree": 3, "disagree": 0}, "on_each_pair's_order": {"agree": 3, "disagree": 0}, "mean_difference": 0.173, "mean_absolute_difference_as_percent_of_the_mean_size": 1.5, "mean_absolute_difference_in_changes_between_members_as_percent_of_their_mean_size": 40.0}, "B2GP-PLYP-D3(BJ) against ωB97M-V": {"on_each_member's_sign": {"agree": 3, "disagree": 0}, "on_each_pair's_order": {"agree": 3, "disagree": 0}, "mean_difference": 0.0633, "mean_absolute_difference_as_percent_of_the_mean_size": 0.5, "mean_absolute_difference_in_changes_between_members_as_percent_of_their_mean_size": 10.0}, "CCSD(T) against ωB97M-V": {"on_each_member's_sign": {"agree": 3, "disagree": 0}, "on_each_pair's_order": {"agree": 3, "disagree": 0}, "mean_difference": 0.0567, "mean_absolute_difference_as_percent_of_the_mean_size": 0.5, "mean_absolute_difference_in_changes_between_members_as_percent_of_their_mean_size": 15.0}}}, {"quantity": "the threshold at 0 K of dissociative attachment, with the electron on what remains, in eV", "methods_and_checks": ["A threshold is the least energy that an electron has to bring for the parts at rest, with no barrier or resonance calculated, and a negative one means that the step gives out energy. Single points in PySCF, in a triple-zeta basis with diffuse functions (quadruple zeta for CCSD(T)), on ωB97X-D3(BJ) structures, with a shared spin–orbit shift and, unless the value is vertical, zero-point energy. A member may never have been made. Each ion has the lowest form that any start reached. Other isomers weren't searched for, and may lie lower. Thresholds of attachment aren't checked against measurements."], "members": [{"member": "e⁻ + SiHF2I → SiHF2⁻ + I (X = H)", "ωB97M-V": 1.51, "PBE0-D3(BJ)": 1.7, "r²SCAN-D4": 1.76, "B2GP-PLYP-D3(BJ)": 1.71, "CCSD(T)": 1.62}, {"member": "e⁻ + SiF2ClI → SiF2Cl⁻ + I (X = Cl)", "ωB97M-V": 0.52, "PBE0-D3(BJ)": 0.73, "r²SCAN-D4": 0.8, "B2GP-PLYP-D3(BJ)": 0.7, "CCSD(T)": 0.64}, {"member": "e⁻ + SiF2BrI → SiF2Br⁻ + I (X = Br)", "ωB97M-V": 0.35, "PBE0-D3(BJ)": 0.56, "r²SCAN-D4": 0.62, "B2GP-PLYP-D3(BJ)": 0.53, "CCSD(T)": 0.46}], "agreement": {"margin": 0.05, "all methods": {"on_each_member's_sign": {"agree": 3, "disagree": 0}, "on_each_pair's_order": {"agree": 3, "disagree": 0}}, "PBE0-D3(BJ) against ωB97M-V": {"on_each_member's_sign": {"agree": 3, "disagree": 0}, "on_each_pair's_order": {"agree": 3, "disagree": 0}, "mean_difference": 0.203, "mean_absolute_difference_as_percent_of_the_mean_size": 25.6, "mean_absolute_difference_in_changes_between_members_as_percent_of_their_mean_size": 1.7}, "r²SCAN-D4 against ωB97M-V": {"on_each_member's_sign": {"agree": 3, "disagree": 0}, "on_each_pair's_order": {"agree": 3, "disagree": 0}, "mean_difference": 0.267, "mean_absolute_difference_as_percent_of_the_mean_size": 33.6, "mean_absolute_difference_in_changes_between_members_as_percent_of_their_mean_size": 2.6}, "B2GP-PLYP-D3(BJ) against ωB97M-V": {"on_each_member's_sign": {"agree": 3, "disagree": 0}, "on_each_pair's_order": {"agree": 3, "disagree": 0}, "mean_difference": 0.187, "mean_absolute_difference_as_percent_of_the_mean_size": 23.5, "mean_absolute_difference_in_changes_between_members_as_percent_of_their_mean_size": 1.7}, "CCSD(T) against ωB97M-V": {"on_each_member's_sign": {"agree": 3, "disagree": 0}, "on_each_pair's_order": {"agree": 3, "disagree": 0}, "mean_difference": 0.113, "mean_absolute_difference_as_percent_of_the_mean_size": 14.3, "mean_absolute_difference_in_changes_between_members_as_percent_of_their_mean_size": 0.9}}}]}